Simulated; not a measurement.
{"formula": "Ni5AuZn6", "space_group": "Cmmm", "property": "plasma frequency and Fermi velocity", "method": {"name": "r²SCAN", "program": "The DFT code and BoltzTraP2 26.3.1", "known_error": "In our tests on 28 metals, its plasma frequencies missed the measured ones by 13% in the median and were mostly too high, most of all in the magnets Fe and FeSn, at 1.7 and 2.6 times the measured."}, "notes": ["BoltzTraP2 interpolated the bands from 4354 irreducible k-points. The sums over the Fermi surface are at 300 K, without spin–orbit coupling. The plasma frequency is Drude's, unscreened. All electrons are taken to have one mean free path λ, which isn't calculated. Correlations that make electrons heavier are left out."], "structure": {"cell": {"a": 3.79, "b": 11.415, "c": 6.797}, "sites": [["Ni", "2a", 0, 0, 0], ["Ni", "4i", 0, 0.3338, 0], ["Ni", "4j", 0, 0.329, 0.5], ["Au", "2d", 0, 0, 0.5], ["Zn", "4l", 0, 0.5, 0.2322], ["Zn", "8n", 0, 0.1713, 0.2406]], "relaxed_in": "r²SCAN", "starting_structure": "a calculated one from the Alexandria database"}, "values": {"plasma_frequency_eV": 6.44, "rms_fermi_velocity_1e5_m_per_s": 8.55, "resistivity_times_mean_free_path_1e-16_ohm_m2": 10.4, "lowest_plasma_frequency_eV": 5.45, "highest_plasma_frequency_eV": 8.01, "resistivity_times_mean_free_path_along_best_axis_1e-16_ohm_m2": 6.8, "resistivity_times_mean_free_path_along_worst_axis_1e-16_ohm_m2": 14.2}, "ground_state": {"method": "r²SCAN", "program": "dft", "energy_above_hull_meV_per_atom": 16, "magnetic_order": "none"}, "notes_on_the_results": {"notes": ["The plasma frequency is 8.01 eV along c, 5.53 along b and 5.45 along a, with a root mean square of 6.44. On their own k-mesh, these sums have 0.27 states per eV and atom at the Fermi level.", "The resistivity times λ is 6.80 × 10⁻¹⁶ Ω m² along c, 14.2 along b and 14.2 along a, with a harmonic mean of 10.4."]}, "run_times": {"this_property": ["r²SCAN single point with band energies, 13 runs (12 atoms, 288 k-points): from 11 s (bands at 99 k-points) to 31 s (bands at 1,088 k-points) on 16 vCPUs (AMD EPYC), summing to 5.0 min.", "BoltzTraP2, band interpolation and Boltzmann transport, 4 runs (12 atoms, 9 bands): from 13 s (605 irreducible k-points) to 21 s (1,576 irreducible k-points) on 4 vCPUs (Intel Xeon), summing to 64 s.", "BoltzTraP2, band interpolation and Boltzmann transport (12 atoms, 9 bands, 4,354 irreducible k-points): 68 s on 32 vCPUs (AMD EPYC).", "Together these used 2.0 vCPU-hours."]}}